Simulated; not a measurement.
{"formula": "K3Ag3As2", "space_group": "R-3m", "property": "band gap under pressure", "method": {"name": "r²SCAN+rVV10, from cells of slightly less and more volume with the shape and atoms relaxed, at 0 K", "program": "dft", "known_error": "In our tests of r²SCAN on nine mostly stiff crystals without moments, the gap's dE/d ln V was on average 1.0 eV from the measured one and its dE/dP 7 meV per GPa, though a soft crystal's error per GPa can be many times that."}, "notes": ["The remaining notes are on the crystal's structure and ground state.", "The gap in r²SCAN+rVV10 is typically 20 to 30% too narrow, by our tests."], "structure": {"cell": {"a": 5.909, "c": 21.313}, "sites": [["K", "3a", 0, 0, 0], ["K", "6c", 0, 0, 0.4089], ["Ag", "9d", 0.5, 0, 0.5], ["As", "6c", 0, 0, 0.2557]], "relaxed_in": "r²SCAN+rVV10", "starting_structure": "a measured one from the Crystallography Open Database"}, "values": {"gap_slope_with_pressure_meV_per_GPa": -82.6, "gap_slope_with_log_volume_eV": 2.41, "least_direct_gap_slope_with_log_volume_eV": 2.41, "hydrostatic_bulk_modulus_GPa": 29.1}, "ground_state": {"method": "r²SCAN+rVV10", "program": "dft", "energy_above_hull_meV_per_atom": 0, "band_gap_eV": 1.29, "magnetic_order": "none"}, "notes_on_the_results": {"notes": ["With 2% less and more volume (steps of 0.02 in ln V), and the shape and atoms relaxed, the pressure changes by +0.61 and −0.55 GPa, which is a bulk modulus of 29.1 GPa. Each 1% of volume changes a by 0.36% and c by 0.29%.", "The r²SCAN+rVV10 gap changes by −48 meV when squeezed and by +48 meV when stretched, so dE/d ln V is 2.41 eV and dE/dP is −82.6 meV per GPa.", "The gap stays direct, so the least direct gap has nearly the same slope."]}, "run_times": {"this_property": ["r²SCAN+rVV10 relaxation in a fixed cell, 5 runs (8 atoms, 196 k-points): from 7 s (1 step) to 15 s (4 steps) on 16 vCPUs (AMD EPYC), summing to 56 s.", "r²SCAN+rVV10 single point with band energies, 3 runs (8 atoms, 50 k-points, bands at 26 k-points): 10 to 11 s each on 4 vCPUs (AMD EPYC), summing to 31 s.", "Together these used 17 vCPU-minutes."]}}